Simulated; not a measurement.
{"formula": "YBr3", "space_group": "R-3", "property": "electronic permittivity and Born charges", "method": {"name": "HSE06 perturbation theory, with the ions held, on the structure from r²SCAN+rVV10", "program": "dft", "known_error": "In our tests of HSE06 on 19 crystals without moments, the electronic permittivity was typically 2% from the measured one, and at worst 35% too low."}, "notes": ["The indices and the reflectance, at normal incidence, hold well below the gap and above the vibrations, and the polarisability is by Clausius and Mossotti's relation. A single permittivity is a mean over directions, and the single index and the reflectance follow from the mean electronic permittivity. The principal indices are listed lowest first, and the birefringence is their spread.", "Tensors have x along a and y in the plane of a and b, and a Born tensor is that of the atom at its site's listed position, with a row for each direction of the field.", "The structure's stability wasn't tested in HSE06.", "The remaining notes are on the crystal's structure and ground state.", "The gap of a halide in r²SCAN+rVV10 is typically 25 to 35% too narrow, by our tests."], "values": {"electronic_permittivity": 3.24, "refractive_index": 1.8, "principal_refractive_indices": [1.746, 1.826, 1.826], "birefringence": 0.08, "reflectance_below_the_gap": 0.082, "electronic_polarisability_Å3_per_formula_unit": 14.0, "electronic_permittivity_tensor": [[3.33, 0, 0], [0, 3.33, 0], [0, 0, 3.05]], "born_charges_e": [{"site": "Y", "mean": 3.33, "tensor": [[3.74, 0, 0], [0, 3.74, 0], [0, 0, 2.51]]}, {"site": "Br", "mean": -1.11, "tensor": [[-1.53, -0.49, 0.14], [-0.48, -0.96, -0.25], [0.15, -0.26, -0.84]]}]}, "structure": {"cell": {"a": 7.064, "c": 18.998}, "sites": [["Y", "6c", 0, 0, 0.1663], ["Br", "18f", 0.0009, 0.3501, 0.4163]], "relaxed_in": "r²SCAN+rVV10", "starting_structure": "a calculated one from the Materials Cloud three-dimensional crystals database, as copied in the data set Massive Atomic Diversity"}, "ground_state": {"method": "r²SCAN+rVV10", "program": "dft", "energy_above_hull_meV_per_atom": 0, "magnetic_order": "none"}, "run_times": {"this_property": ["HSE06 single point (8 atoms, 2×2×2 k-mesh): 6 s on 16 vCPUs (AMD EPYC).", "HSE06 DFPT permittivity and Born charges with their ground state (8 atoms, 2×2×2 k-mesh, further k-points of its own for the field's response): 36 s on 16 vCPUs (AMD EPYC).", "Together these used 11 vCPU-minutes."]}}